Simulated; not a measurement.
{"formula": "Ca2TaWO6", "space_group": "P2_1/m", "property": "relaxed structure and formation energy", "method": {"name": "r²SCAN+U (U = 3 eV on W)", "program": "dft", "known_error": "On oxides and halides with a U in our tests, it missed measured formation enthalpies by 0.03 eV per atom and volumes by 1% on average. Its competing phases and elements may have used any of our builds. Put on one zero, their energies agreed within 0.13 meV per atom in nine of ten, but about one magnetic run in fifty ended in another state."}, "notes": ["The values with spin–orbit coupling rest on a further run, with no atom moved and the spins started along c. All the others leave it out.", "The hull is built from a list of measured and predicted phases of these elements, in the same method. Most of those were relaxed by a learned potential and then loosely by DFT, which in a few left the potential's cell as it was.", "The energies of the metals with a U, and of O₂, F₂ and Cl₂, each have a shift that is fitted to measured formation enthalpies.", "A label such as Ca1 counts that element's sites, in the structure's order.", "The formation energy is relative to fcc Ca, bcc Ta, W's fitted energy and O₂'s fitted energy.", "Its gap is called direct or indirect in the zone of the magnetic cell, which is twice as large as the crystal's primitive cell and folds its bands.", "The formation energy isn't corrected for spin–orbit coupling.", "The gap in r²SCAN+U may be too narrow, but a U on Mo or W can also open a gap in a crystal that is really a metal.", "The magnetic orders were compared without spin–orbit coupling, which is strong on W, and can change which is lowest.", "r²SCAN+U can choose the wrong magnetic order, or give one to a crystal that really has none."], "caution": "Some of these results are doubtful; see the notes after them.", "structure": {"cell": {"a": 5.49, "b": 7.862, "c": 5.686, "beta": 90.19}, "sites": [["Ca", "2e", 0.0101, 0.25, 0.5449], ["Ca", "2e", 0.4902, 0.25, 0.0602], ["Ta", "2a", 0, 0, 0], ["W", "2d", 0.5, 0, 0.5], ["O", "2e", 0.6103, 0.25, 0.4521], ["O", "2e", 0.9079, 0.25, 0.9661], ["O", "4f", 0.1888, 0.0502, 0.2867], ["O", "4f", 0.2916, 0.0475, 0.8093]], "relaxed_in": "r²SCAN+U (U = 3 eV on W)", "before_relaxation": {"source": "a calculated one from the Materials Project", "space_group": "P2_1/m", "cell": {"a": 5.583, "b": 7.973, "c": 5.76, "beta": 90.39}, "sites": [["Ca", "2e", 0.0096, 0.25, 0.5439], ["Ca", "2e", 0.4914, 0.25, 0.0606], ["Ta", "2a", 0, 0, 0], ["W", "2d", 0.5, 0, 0.5], ["O", "2e", 0.6194, 0.25, 0.4482], ["O", "2e", 0.9072, 0.25, 0.9654], ["O", "4f", 0.1854, 0.0516, 0.287], ["O", "4f", 0.2907, 0.0489, 0.8132]]}}, "values": {"formation_energy_eV_per_atom": -2.986, "energy_above_hull_meV_per_atom": 86, "band_gap_eV": 1.75, "gap_is_direct": false, "least_direct_gap_eV": 1.86, "density_g_per_cm3": 7.32, "volume_Å3_per_atom": 12.27, "magnetic_order": "antiferromagnetic", "kind_of_order_is_decided_in_this_method": true, "net_moment_μB_per_formula_unit": 0.0, "band_gap_with_spin_orbit_eV": 1.65, "dimensions_of_bonding": 3, "is_polar": false, "nearest_neighbours_Å": {"Ta–O": 1.97, "W–O": 2.07, "Ca–O": 2.26}, "neighbours": {"Ca1 and Ca2": "8 O at 2.26 to 2.77 Å [more O from 3.24 Å]", "Ta": "6 O (4 at 1.97 and 2 at 2.04 Å) [TaO₆ octahedron]", "W": "6 O (2 at 2.07 and 4 at 2.13 Å) [WO₆ octahedron, angles 84 to 96°]", "O1": "2 W at 2.07 Å and 2 Ca at 2.26 and 2.32 Å", "O2": "2 Ta at 2.04 Å (149° apart) and 2 Ca at 2.36 and 2.46 Å", "O3 and O4": "1 Ta at 1.97 Å, 1 W at 2.13 Å and 3 Ca at 2.37 to 2.77 Å"}, "shortest_distances_of_other_pairs_Å": {"Ca–W": 3.18, "Ca–Ta": 3.25, "Ca–Ca": 3.82, "Ta–Ta": 3.93, "W–W": 3.93, "Ta–W": 3.95}, "lowest_mixture_of_other_formulas": [{"formula": "Ca4Ta2O9", "space_group": "P2_1/c", "share_of_atoms": 0.375, "formation_energy_eV_per_atom": -3.431, "structure_is_from": "the Materials Project"}, {"formula": "CaWO4", "space_group": "I4_1/a", "share_of_atoms": 0.3, "formation_energy_eV_per_atom": -2.815, "structure_is_from": "the Materials Project"}, {"formula": "Ca2Ta2O7", "space_group": "P2_1", "share_of_atoms": 0.275, "formation_energy_eV_per_atom": -3.422, "structure_is_by_analogy": true}, {"formula": "W", "share_of_atoms": 0.05}], "energy_above_that_mixture_meV_per_atom": 86}, "notes_on_the_results": {"notes": ["DFT reaches this structure both by itself and after a learned potential has taken the relaxation's first steps. No distortion of lower symmetry was looked for, except any that an order of spins or orbitals brings, so the crystal may be unstable against one.", "Through its 8 O, Ca1 shares faces with 2 Ta, edges with 4 Ca and 4 W, and corners with 6 Ca and 2 Ta. Through its 8 O, Ca2 shares faces with 2 W, edges with 4 Ca and 4 Ta, and corners with 6 Ca and 2 W. Through its 6 O, Ta shares faces with 2 Ca, edges with 4 Ca, and corners with 2 Ca, 2 Ta (Ta–O–Ta 149°) and 4 W. Through its 6 O, W shares faces with 2 Ca, edges with 4 Ca, and corners with 2 Ca, 4 Ta and 2 W (W–O–W 143°).", "Another structure of this formula, one from the Materials Project in space group P2_1/c, lies 21 meV per atom below the crystal. That structure has a formation energy of −3.007 eV per atom and 12.3 Å³ per atom, and is listed with 20 atoms in its primitive cell. On its own mesh of k-points, that structure's gap is 2.1 eV in r²SCAN+U (a full calculation may find another magnetic order, and a gap that differs by about 1 eV).", "The lowest calculated mixture of competing phases rests on the fitted energy of W, with which that metal's compounds are usually off by 0.1 eV for each of its atoms, and seldom by over 0.3. Alloys and other metal-rich compounds of W are left out in r²SCAN+U, and one of them might lower the mixture.", "Occupations of the d shells' natural orbitals, out of 1 for each spin, with U = 3 eV on W: W, majority 0.97, 0.96, 0.95, 0.29, 0.27 and minority 0.27, 0.24, 0.15, 0.12, 0.10."]}, "run_times": {"relaxation_and_ground_state": ["The learned potential PET-MAD, first guess at the structure, which DFT may not use (20 atoms): 16 s on 4 vCPUs (AMD EPYC).", "r²SCAN+U single point, 4 runs (20 atoms): from 10 s (72 k-points, light settings) to 33 s (36 k-points, spin-polarised) on 4 vCPUs, summing to 91 s.", "r²SCAN+U single point, 21 runs (spin-polarised): from 6 s (20 atoms, 90 k-points, light settings) to 45 s (40 atoms, 36 k-points, light settings) on 16 vCPUs, summing to 6.5 min.", "r²SCAN+U search for the lowest filling of the orbitals (20 atoms, 12 k-points, spin-polarised, light settings): 43 s on 4 vCPUs (AMD EPYC).", "r²SCAN+U relaxation, 4 runs (spin-polarised): from 10 s (20 atoms, 24 k-points, 5 steps) to 33 s (40 atoms, 24 k-points, 6 steps) on 16 vCPUs (AMD EPYC), summing to 88 s.", "r²SCAN+U single point with band energies, 3 runs (40 atoms, spin-polarised): from 20 s (12 k-points, bands at 13 k-points) to 2.8 min (90 k-points, bands at 28 k-points) on 16 vCPUs, summing to 4.4 min.", "r²SCAN+U+SOC single point with band energies (40 atoms, 12 k-points, bands at 13 k-points): 46 s on 16 vCPUs (AMD EPYC).", "Together these used 3.7 vCPU-hours."]}}